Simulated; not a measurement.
{"formula": "RbAgInBr6", "space_group": "C2", "property": "altermagnetism and spin splitting", "method": {"name": "r²SCAN+rVV10", "program": "dft", "known_error": "Its classing of a given order agreed with a second analysis for all 137 antiferromagnets in our tests, so it is as sure as the calculated order and structure."}, "notes": ["In the calculated order, spins are opposed in half of the Ag–Ag pairs at 6.86 Å and in all at 7.33 Å. The real crystal's pattern can be another.", "The remaining notes are on the crystal's structure and ground state.", "Without a U, the gap in r²SCAN+rVV10 of a compound with moments on an open d shell can be several times too narrow.", "r²SCAN+rVV10 can choose the wrong magnetic order, or give one to a crystal that really has none."], "structure": {"cell": {"a": 7.386, "b": 11.574, "c": 7.33, "beta": 95.08}, "sites": [["Rb", "2a", 0, 0, 0], ["Ag", "2b", 0, 0.3129, 0.5], ["In", "2b", 0, 0.6592, 0.5], ["Br", "4c", 0.119, 0.4786, 0.7194], ["Br", "4c", 0.1766, 0.7947, 0.737], ["Br", "4c", 0.1965, 0.1586, 0.6896]], "relaxed_in": "r²SCAN+rVV10", "starting_structure": "a calculated one from the Alexandria database"}, "values": {"is_altermagnet": false, "largest_spin_moment_within_a_sphere_μB": 0.31}, "ground_state": {"method": "r²SCAN+rVV10", "program": "dft", "energy_above_hull_meV_per_atom": 62, "magnetic_order": "antiferromagnetic"}, "notes_on_the_results": {"notes": ["It isn't an altermagnet, since a translation takes one spin's atoms to the other's, which makes the two spins' bands the same at every k-point. None of the orders that were searched is one."]}}